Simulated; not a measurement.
{"formula": "PuCl6", "space_group": "R-3", "property": "relaxed structure and formation energy", "method": {"name": "r²SCAN+rVV10", "program": "dft", "known_error": "On compounds of Pa to Cm in our tests, with or without rVV10, it missed over 50 measured formation enthalpies by 0.07 to 0.08 eV per atom and 147 volumes by 2.2% on average."}, "notes": ["A learned potential took the relaxation's first steps, and DFT finished it. No distortion of lower symmetry was looked for, except any that an order of spins or orbitals brings, so the crystal may be unstable against one.", "The values with spin–orbit coupling rest on a further run, with no atom moved and the spins started along c. All the others leave it out. With Pa to Cm we haven't tested the coupling's effect on the formation energy against measurement, and it can differ much between functionals and between programs.", "The hull is built from a list of measured and predicted phases of these elements, in the same method. Most of those were relaxed by a learned potential and then loosely by DFT, which in a few left the potential's cell as it was.", "In our tests the cohesive energies of Th to Cm missed by up to 1 eV per atom.", "The density takes Pu's mass number as 244.", "The cohesive energy is relative to free atoms, and not to free molecules.", "A partly filled 5f shell has several states in r²SCAN, and a calculation can end in one that is up to 0.1 eV per atom above the lowest, with another gap and another ranking of the magnetic orders.", "The moments on plutonium are the spins alone, without the orbital moment, which opposes the spin and is usually as large or larger. The real moments on plutonium, and their order, may be quite different, or they may vanish.", "Plutonium has no stable isotope, so this crystal is radioactive.", "With spin–orbit coupling a gap in r²SCAN+rVV10 is usually too narrow, so it needn't be nearer the real one than the gap without.", "r²SCAN+rVV10 can choose the wrong magnetic order, or give one to a crystal that really has none."], "caution": "Some of these results are doubtful; see the notes after them.", "values": {"formation_energy_eV_per_atom": -1.439, "energy_above_hull_meV_per_atom": 157, "cohesive_energy_eV_per_atom": 3.09, "band_gap_eV": 0.63, "gap_is_direct": false, "least_direct_gap_eV": 0.67, "density_g_per_cm3": 3.88, "volume_Å3_per_atom": 27.91, "magnetic_order": "ferromagnetic", "kind_of_order_is_decided_in_this_method": false, "net_moment_μB_per_formula_unit": 2.0, "formation_energy_with_spin_orbit_eV_per_atom": -1.488, "band_gap_with_spin_orbit_eV": 0.5, "dimensions_of_bonding": 0, "is_polar": false, "nearest_neighbours_Å": {"Pu–Cl": 2.45}, "neighbours": {"Pu": "6 Cl at 2.45 Å [PuCl₆ octahedron]", "Cl": "1 Pu at 2.45 Å"}, "lowest_mixture_of_other_formulas": [{"formula": "PuCl4", "space_group": "C2/c", "share_of_atoms": 0.714, "formation_energy_eV_per_atom": -2.151, "structure_is_by_analogy": true}, {"formula": "Cl2", "space_group": "Cmce", "share_of_atoms": 0.286, "formation_energy_eV_per_atom": -0.207, "structure_is_from": "the Materials Project"}], "energy_above_that_mixture_meV_per_atom": 157}, "structure": {"cell": {"a": 6.248, "c": 17.337}, "sites": [["Pu", "3a", 0, 0, 0], ["Cl", "18f", -0.0047, 0.3163, 0.9175]], "relaxed_in": "r²SCAN+rVV10", "before_relaxation": {"source": "a calculated one, made by putting other elements into a structure from the Materials Project or the Crystallography Open Database and relaxing it with the learned potential PET-OMat", "space_group": "R-3", "cell": {"a": 6.947, "c": 19.284}, "sites": [["Pu", "3a", 0, 0, 0], ["Cl", "18f", 0.0222, 0.2986, 0.9262]]}}, "notes_on_the_results": {"notes": ["The lowest orders that were compared lie within 1 meV per magnetic atom of each other, so in this method the crystal would order only below about 10 K, if at all, unless other pairs of spins couple more strongly.", "The strongest bonds, judged by their lengths, form separate PuCl₆ groups, and the shortest contact between those is Cl–Cl at 3.56 Å.", "The formation energy is relative to distorted δ-Pu (not its usual form, antiferromagnetic in r²SCAN+rVV10, unlike the real metal) and Cl₂ molecules.", "Another structure of this formula, one from Alexandria in space group Pnma, lies 1 meV per atom above the crystal, which counts as a tie, and has nearly the same volume.", "The magnetic order is undecided, since the lowest states are too close to rank with confidence.", "The gap depends on the order: in r²SCAN+rVV10 and on the same k-points, another state, with opposed spins and no net moment, has a gap that is 0.08 eV wider.", "The band gap is indirect, from a point near k = (0.34, 0.32, 0.18) to the zone-boundary point k = (0, 0.5, 1). Both edges of the gap belong to the majority spin. The least direct gap within one spin lies at a point near k = (0.7, −0.35, 0.15). r²SCAN puts the filled 5f levels of plutonium too high and the empty ones too low, so the real gap may be much wider than r²SCAN's, as it was by 1.5 to 2 eV in our tests of three dioxides. Here k is in the reciprocal axes of the conventional cell.", "Spin–orbit coupling changes the gap by at most a third, and on average narrows the direct gaps by under a third of the least one, so the bands are taken not to be inverted by it.", "A run with spin–orbit coupling can settle in several states, so it was started both afresh and from the saved density of a run without the coupling. The start from the density gives the values with the coupling, since it ended 88 meV per Pu atom below the fresh start, which had no gap, or one under 0.05 eV. These starts can't rule out a still lower state. Each run that read the density was on the DFT code, and its time includes a repeat of the run that saved it."]}, "run_times": {"relaxation_and_ground_state": ["r²SCAN+rVV10 single point, 6 runs (7 atoms): from 19 s (100 k-points, light settings) to 82 s (50 k-points, spin-polarised) on 4 vCPUs (Intel Xeon), summing to 5.2 min.", "r²SCAN+rVV10 single point, 16 runs (spin-polarised): from 22 s (14 atoms, 50 k-points, light settings) to 5.4 min (14 atoms, 64 k-points, light settings) on 16 vCPUs (Intel Xeon), summing to 19 min.", "r²SCAN+rVV10 relaxation, 4 runs (spin-polarised): from 35 s (7 atoms, 100 k-points, 2 steps) to 3.8 min (7 atoms, 81 k-points, 11 steps) on 16 vCPUs (Intel Xeon), summing to 7.5 min.", "r²SCAN+rVV10 single point with band energies, 3 runs (7 atoms, 6×6×6 k-mesh, spin-polarised): from 29 s (bands at 19 k-points) to 38 s (bands at 140 k-points) on 16 vCPUs (Intel Xeon), summing to 1.7 min.", "r²SCAN+rVV10 single point with band energies (7 atoms, 4×4×4 k-mesh, bands at 15 k-points, spin-polarised): 65 s on 4 vCPUs (Intel Xeon).", "r²SCAN+rVV10+SOC single point with band energies (7 atoms, 4×4×4 k-mesh, bands at 15 k-points): 1.8 min on 16 vCPUs (Intel Xeon).", "r²SCAN+rVV10+SOC single point with band energies, 2 runs (7 atoms, 4×4×4 k-mesh): 3.4 min (bands at 15 k-points) and 8.5 min (with a search for the band edges over many further k-points) on 4 vCPUs (Intel Xeon).", "Together these used 9.1 vCPU-hours."]}}